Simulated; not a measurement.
{"material": "amorphous Zn₇₀Ga₃₀ oxide", "family": "amorphous oxide semiconductors", "design": {"base": "Zn", "second": "Ga", "second_percent": 30, "third": null, "third_percent": 0, "fourth": null, "fourth_percent": 0}, "nominal_atomic_percent": {"Ga": 13.95, "O": 53.49, "Zn": 32.56}, "method": "One cell of this glass, which learned potentials quenched from the melt and DFT then relaxed. One cell's values scatter about the glass's. Springs kept the hot anions from pairing. So fast a quench leaves more disorder than a real glass has, and the composition may really crystallise or unmix. VASP then calculated the cells in r²SCAN+rVV10 at one k-point, without spin. A cell counts as relaxed if no force is over 0.15 eV/Å. A learned potential proposes how the ions follow a strain or a field, and directions in which it slides are pinned. That can leave one cell's modulus a fifth too high. The moduli are Voigt's averages, an upper bound. Neighbours are counted within 1.32 times the cation's usual distance to its three nearest anions, and their means are over the cations. The mean bond length averages each kind of bond's median. The formation energy is from the elements' crystals and molecules, whose runs had their own cutoff and k-meshes, with no correction. The electrons' responses are plain r²SCAN's. The spectrum is of independent electrons on a finer mesh, with the empty bands raised by HSE06's shift. Tauc's line is fitted where α is 30,000 to 200,000 per cm, and no gap is given where it ends well below the cells' lowest transitions. The index is at 633 nm, from ε∞ in a finite field, with that spectrum's dispersion.", "check_against_measurements": {"summary": "Against measurements on dense films and bulk glasses of oxides and oxynitrides, this method's mean error, and its root-mean-square error in a change, were: density 1% low and 5% (45 cases); Young's modulus 18% low and 21% (29 cases); index 1% high and 3% (34 cases); dielectric constant κ 3% low and 37% (76 cases); Tauc gap 13% low and 23% (31 cases, and 1 with no value). Over amorphous materials of all sorts, they were 1% high and 2% for 50 bond lengths, and 1% high and 13% for 53 coordination numbers. No formation energy or thermal conductivity was compared.", "properties": {"density": {"bar": "met", "least_change_taken_as_resolved": "12%"}, "Young's modulus": {"bar": "missed, with an error in a change of 21% (23% among films), against a bar of 11% and 64% for predicting no change", "least_change_taken_as_resolved": "26%"}, "refractive index": {"bar": "missed, with an error in a change of 4.1% among films, against a bar of 3.5% and 19% for predicting no change", "least_change_taken_as_resolved": "7%"}, "dielectric constant κ": {"bar": "missed, with an error in a change of 37% (45% among films), against a bar of 15% and 90% for predicting no change", "least_change_taken_as_resolved": "57%"}, "mean bond length": {"bar": "missed, with an error in a change of 2.7% among films, against a bar of 2% and 22% for predicting no change", "least_change_taken_as_resolved": "4%"}, "mean coordination number": {"bar": "missed, with an error in a change of 13% (15% among films), against a bar of 10% and 69% for predicting no change", "least_change_taken_as_resolved": "17%"}}}, "atoms_in_the_cell": {"Ga": 14, "O": 53, "Zn": 32}, "density_g_per_cm3": 5.37, "youngs_modulus_gpa": 94.708, "mean_coordination": 4.152, "mean_bond_length_angstrom": 1.94, "formation_energy_ev_per_atom": -1.711, "bulk_modulus_gpa": 94.732, "shear_modulus_gpa": 35.514, "failures": [], "structure_from_the_learned_potential": {"cubic_cell_side_angstrom": 10.674, "positions_angstrom": {"Ga": [[5.475, 1.676, 1.954], [1.96, 0.084, 5.332], [5.66, 8.985, 1.765], [10.235, 7.529, 6.619], [4.096, 10.505, 7.549], [9.764, 6.215, 3.921], [7.877, 5.594, 6.329], [5.694, 3.622, 7.823], [5.033, 6.904, 7.265], [6.98, 8.711, 6.271], [10.023, 3.358, 2.19], [1.296, 5.646, 1.517], [0.053, 3.592, 9.882], [9.946, 6.541, 9.694]], "O": [[1.44, 4.036, 8.494], [8.03, 0.014, 9.802], [9.97, 8.009, 3.711], [7.175, 7.981, 2.381], [5.566, 4.953, 3.67], [9.038, 4.237, 6.719], [0.201, 6.616, 8.087], [1.179, 9.898, 2.064], [3.049, 1.228, 4.363], [7.876, 9.76, 5.084], [3.024, 8.65, 0.525], [5.851, 8.35, 0.064], [8.526, 7.553, 10.119], [6.188, 8.476, 7.911], [4.28, 6.449, 8.948], [10.436, 2.09, 8.715], [3.331, 5.589, 1.085], [4.05, 2.747, 1.443], [3.388, 8.869, 8.015], [2.924, 4.392, 4.026], [8.392, 7.36, 6.615], [6.74, 2.007, 0.693], [0.433, 9.5, 9.592], [0.256, 6.186, 5.441], [6.136, 1.947, 3.673], [8.743, 0.219, 2.621], [9.423, 2.632, 0.599], [6.231, 5.336, 7.133], [3.498, 5.923, 6.407], [4.327, 3.787, 9.087], [1.839, 6.781, 2.988], [4.829, 10.629, 1.801], [5.662, 7.57, 5.531], [8.569, 1.488, 6.097], [0.08, 9.228, 6.752], [2.175, 1.187, 10.627], [0.761, 2.301, 2.784], [2.37, 9.004, 4.942], [4.75, 0.83, 8.922], [5.023, 10.36, 5.957], [10.355, 5.142, 2.562], [0.56, 6.82, 0.323], [5.002, 2.969, 6.278], [8.022, 5.716, 4.432], [9.345, 4.779, 9.717], [2.32, 0.585, 7.151], [0.848, 3.252, 5.894], [7.107, 2.889, 8.742], [4.685, 8.08, 3.078], [0.254, 0.533, 4.841], [8.784, 2.975, 3.573], [1.097, 3.967, 0.694], [6.52, 5.102, 0.605]], "Zn": [[7.385, 8.929, 9.429], [2.937, 5.187, 8.249], [4.798, 5.222, 10.441], [4.451, 4.527, 5.305], [9.772, 2.814, 5.262], [7.789, 1.044, 4.249], [3.686, 2.154, 9.874], [7.127, 3.896, 3.643], [4.12, 4.455, 2.451], [7.712, 3.754, 10.543], [0.237, 4.84, 7.058], [3.382, 7.347, 1.905], [1.934, 2.793, 4.35], [1.002, 8.66, 0.504], [9.554, 10.497, 6.037], [1.134, 8.554, 3.513], [8.49, 9.068, 3.267], [1.441, 2.287, 7.476], [2.923, 10.467, 1.231], [2.124, 2.479, 1.443], [2.168, 6.036, 4.829], [4.271, 8.887, 4.836], [4.83, 1.442, 5.094], [8.41, 0.878, 0.821], [6.242, 6.793, 3.736], [0.001, 0.483, 2.925], [1.514, 9.193, 8.061], [7.239, 6.848, 0.635], [0.431, 0.633, 9.726], [6.513, 1.107, 9.527], [8.706, 2.502, 7.758], [4.169, 8.266, 9.708]]}}, "structure_relaxed_by_dft": {"cubic_cell_side_angstrom": 10.659, "positions_angstrom": {"Ga": [[5.476, 1.681, 1.949], [1.941, 0.078, 5.341], [5.668, 8.972, 1.769], [10.214, 7.534, 6.587], [4.102, 10.467, 7.538], [9.741, 6.2, 3.912], [7.854, 5.605, 6.33], [5.689, 3.63, 7.818], [4.997, 6.915, 7.266], [6.931, 8.742, 6.248], [10.016, 3.349, 2.177], [1.306, 5.633, 1.515], [0.056, 3.572, 9.861], [9.941, 6.533, 9.671]], "O": [[1.437, 4.032, 8.488], [8.048, 0.015, 9.754], [9.956, 7.999, 3.724], [7.177, 7.956, 2.379], [5.548, 4.943, 3.672], [9.026, 4.245, 6.704], [0.223, 6.632, 8.066], [1.185, 9.885, 2.065], [3.051, 1.21, 4.365], [7.856, 9.772, 5.057], [3.017, 8.647, 0.515], [5.852, 8.339, 0.06], [8.51, 7.535, 10.099], [6.159, 8.498, 7.907], [4.27, 6.436, 8.961], [10.423, 2.075, 8.677], [3.324, 5.578, 1.086], [4.046, 2.742, 1.424], [3.387, 8.816, 7.972], [2.905, 4.386, 4.021], [8.365, 7.382, 6.599], [6.747, 1.993, 0.684], [0.421, 9.474, 9.575], [0.252, 6.172, 5.431], [6.135, 1.965, 3.671], [8.732, 0.215, 2.599], [9.433, 2.604, 0.579], [6.212, 5.348, 7.149], [3.47, 5.922, 6.409], [4.313, 3.775, 9.078], [1.843, 6.775, 2.988], [4.83, 10.616, 1.819], [5.645, 7.557, 5.523], [8.544, 1.504, 6.088], [0.085, 9.236, 6.734], [2.162, 1.18, 10.606], [0.769, 2.295, 2.786], [2.361, 8.98, 4.956], [4.743, 0.796, 8.931], [5.054, 10.328, 5.946], [10.332, 5.14, 2.543], [0.569, 6.808, 0.319], [4.996, 2.964, 6.273], [7.995, 5.705, 4.422], [9.329, 4.77, 9.701], [2.332, 0.584, 7.156], [0.85, 3.25, 5.895], [7.1, 2.885, 8.739], [4.679, 8.062, 3.07], [0.239, 0.548, 4.836], [8.774, 2.971, 3.561], [1.101, 3.951, 0.696], [6.512, 5.075, 0.641]], "Zn": [[7.383, 8.914, 9.406], [2.92, 5.195, 8.267], [4.793, 5.195, 10.439], [4.431, 4.525, 5.306], [9.762, 2.824, 5.251], [7.788, 1.052, 4.231], [3.678, 2.143, 9.859], [7.115, 3.893, 3.633], [4.108, 4.446, 2.457], [7.708, 3.74, 10.539], [0.245, 4.844, 7.045], [3.374, 7.344, 1.891], [1.933, 2.78, 4.353], [0.992, 8.65, 0.51], [9.526, 10.497, 6.039], [1.134, 8.542, 3.516], [8.484, 9.057, 3.256], [1.45, 2.284, 7.474], [2.93, 10.457, 1.221], [2.126, 2.469, 1.443], [2.169, 6.04, 4.83], [4.257, 8.868, 4.814], [4.835, 1.437, 5.091], [8.415, 0.86, 0.798], [6.233, 6.777, 3.736], [0.003, 0.483, 2.915], [1.509, 9.146, 8.055], [7.224, 6.827, 0.635], [0.408, 0.626, 9.71], [6.512, 1.101, 9.507], [8.695, 2.518, 7.744], [4.168, 8.263, 9.694]]}}, "run_times": ["melt and quench on the learned potential PET-MAD-S 1.6 (with VASP's single points, to correct its pressure), 6 runs (99 to 101 atoms): 3,275 to 4,350 s each on 16 vCPUs (AMD EPYC).", "r²SCAN+rVV10 relaxation in VASP, 6 runs (99 to 101 atoms): 624 to 2,643 s each on 16 vCPUs (AMD EPYC, Intel Xeon).", "r²SCAN response to a field in VASP, 4 runs (99 to 101 atoms): 2,012 to 3,657 s each on 16 vCPUs (AMD EPYC).", "r²SCAN+rVV10 force constants in VASP, 4 runs (99 to 101 atoms): 1,048 to 1,889 s each on 16 vCPUs (AMD EPYC, Intel Xeon).", "r²SCAN+rVV10 elastic constants in VASP, 6 runs (99 to 101 atoms): 1,949 to 3,069 s each on 16 vCPUs (AMD EPYC).", "HSE06 levels in VASP, 4 runs (99 to 101 atoms): 238 to 393 s each on 16 vCPUs (AMD EPYC, Intel Xeon).", "r²SCAN optical spectrum in VASP, 4 runs (99 to 101 atoms): 1,239 to 2,526 s each on 16 vCPUs (AMD EPYC, Intel Xeon)."]}